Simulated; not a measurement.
{"formula": "CoRh3", "space_group": "Pm-3m", "property": "optical response and colour of a metal", "method": {"name": "r²SCAN", "program": "dft", "known_error": "In our tests on 21 metals, its reflectance near 633 nm missed the measured one by 4 percentage points in the median, but by 19 to 28 in copper, TiN and AuAl₂, and in an earlier test by 38 in VN."}, "notes": ["The spectrum is that of independent particles, without local fields or spin–orbit coupling. The free electrons' damping isn't calculated, but taken as 0.1 eV. The transitions between bands are smeared by 0.1 eV, and their lifetimes, which would smooth peaks and dips, are left out.", "A reflectance is a flat surface's at normal incidence, and the colour is that of its mirror reflection in daylight. They and ε are means over polarisations. The film is free-standing and has that mean ε, and the sunlight is AM1.5G. The sphere is far smaller than the wavelength, and a value for a range is a mean over photon energy.", "These are the figures of the magnetic order that is given, and can change much with that order. The plasma energy and colour can be far off if the moments are false.", "The lowest plasmon is taken as the first energy at which ε₁ rises through zero with an ε₂ under 2, or under 5 if that zero is sharp. The strongest peak of energy loss can lie far higher. Over 8 eV ε₁ often grazes zero, so the plasmon can be many eV wide, and another zero could have counted. Its energy hasn't been tested against measurement.", "The remaining notes are on the crystal's structure and ground state.", "r²SCAN puts the magnetic metals Cr, Fe and Co too low in energy beside many of their compounds, so one that has been made can seem unstable, most of all where that element is among its competing phases.", "r²SCAN can give a metal moments that are too large, or that the real one lacks, and can choose the wrong order."], "caution": "The crystal's structure or ground state is in some doubt; see the notes after the results.", "values": {"unscreened_plasma_energy_of_free_electrons_eV": 6.98, "lowest_plasmon_eV": 8.78, "interband_onset_eV": null, "reflectance_percent": {"450 nm": 74, "550 nm": 74, "633 nm": 76, "650 nm": 77}, "permittivity_at_633_nm": {"ε1": -25, "ε2": 31}, "interband_ε2": {"0.5 eV": 135, "0.75 eV": 85, "1 eV": 84, "1.25 eV": 56, "1.5 eV": 45, "2 eV": 29, "3 eV": 15, "5 eV": 5.2}, "plasmonic_quality_−ε1/ε2_at_633_nm": 0.8, "colour_CIELAB": {"L*": 89, "a*": 1, "b*": 1, "C*": 1}, "sunlight_absorbed_by_an_opaque_piece_percent": 21, "daylight_through_a_10_nm_film_percent": 12, "absorption_of_a_small_sphere_in_water_um2_per_um3": {"400 to 700 nm": 8.0, "700 to 1350 nm": 1.9}, "mean_interband_ε2_from_800_to_2500_nm": 75}, "structure": {"cell": {"a": 3.759}, "sites": [["Co", "1a", 0, 0, 0], ["Rh", "3c", 0, 0.5, 0.5]], "relaxed_in": "r²SCAN", "starting_structure": "a calculated one from the Open Quantum Materials Database"}, "ground_state": {"method": "r²SCAN", "program": "dft", "energy_above_hull_meV_per_atom": 35, "magnetic_order": "ferromagnetic"}, "notes_on_the_results": {"notes": ["With the transitions between bands, the lowest plasmon lies at 8.78 eV, where the mean ε₁ rises through zero and ε₂, with the free electrons' part, is 1.7.", "The mean ε₂ of the transitions between bands is already over 1 at 0.3 eV, the lowest energy that is looked at, so no onset is given. A clear window, in which it stays under 1 just above the plasmon, is looked for only where the plasmon lies under 5 eV.", "The absorption of a small sphere of it in water has no strong, clear peak between 0.5 and 5 eV, but rises to 91 μm² per μm³ by 5 eV. The sphere's plasmon needs ε₁ near −3.5 and a small ε₂.", "The remaining notes are on the crystal's structure and ground state.", "Another structure of this formula, one built by analogy with a form of FeRh₃, in space group P6_3/mmc, lies 19 meV per atom below the crystal."]}, "run_times": {"this_property": ["r²SCAN single point with independent-particle optics (4 atoms, 4,000 k-points, 75 bands, k·p interpolation between the k-points, spin-polarised): 99 s on 4 vCPUs (AMD EPYC)."]}}